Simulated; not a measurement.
{"formula": "CuRh2S4", "space_group": "Fd-3m", "property": "plasma frequency and Fermi velocity", "method": {"name": "r²SCAN", "program": "The DFT code and BoltzTraP2 26.3.1", "known_error": "In our tests on 28 metals, its plasma frequencies missed the measured ones by 13% in the median and were mostly too high, most of all in the magnets Fe and FeSn, at 1.7 and 2.6 times the measured."}, "notes": ["BoltzTraP2 interpolated the bands from 220 irreducible k-points. The sums over the Fermi surface are at 300 K, without spin–orbit coupling. The plasma frequency is Drude's, unscreened. All electrons are taken to have one mean free path λ, which isn't calculated. Correlations that make electrons heavier are left out."], "values": {"plasma_frequency_eV": 1.88, "rms_fermi_velocity_1e5_m_per_s": 1.74, "resistivity_times_mean_free_path_1e-16_ohm_m2": 25.9}, "structure": {"origin_choice": 2, "cell": {"a": 9.804}, "sites": [["Cu", "8a", 0.125, 0.125, 0.125], ["Rh", "16d", 0.5, 0.5, 0.5], ["S", "32e", 0.2588, 0.2588, 0.2588]], "relaxed_in": "r²SCAN", "starting_structure": "a measured one from the Crystallography Open Database"}, "ground_state": {"method": "r²SCAN", "program": "dft", "energy_above_hull_meV_per_atom": 0, "magnetic_order": "none"}, "run_times": {"this_property": ["r²SCAN single point with band energies, 2 runs (14 atoms, 6×6×6 k-mesh): 12 s (bands at 20 k-points) and 15 s (bands at 45 k-points) on 4 vCPUs (AMD EPYC).", "r²SCAN single point with band energies, 5 runs (14 atoms, 6×6×6 k-mesh): from 10 s (bands at 84 k-points) to 25 s (bands at 320 k-points) on 16 vCPUs (AMD EPYC), summing to 86 s.", "BoltzTraP2, band interpolation and Boltzmann transport, 4 runs (14 atoms, 6 bands): from 2 s (20 irreducible k-points) to 3 s (220 irreducible k-points) on 4 vCPUs (AMD EPYC), summing to 9 s.", "Together these used 25 vCPU-minutes."]}}